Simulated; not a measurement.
{"formula": "BaSrPdO3", "space_group": "Imm2", "property": "band gap under pressure", "method": {"name": "r²SCAN, from cells of slightly less and more volume with the shape and atoms relaxed, at 0 K", "program": "dft", "known_error": "In our tests of r²SCAN on nine mostly stiff crystals without moments, the gap's dE/d ln V was on average 1.0 eV from the measured one and its dE/dP 7 meV per GPa, though a soft crystal's error per GPa can be many times that."}, "caution": "Some of these results are doubtful; see the notes after them.", "values": {"gap_slope_with_pressure_meV_per_GPa": 6.1, "gap_slope_with_log_volume_eV": -0.6, "least_direct_gap_slope_with_log_volume_eV": -1.83, "hydrostatic_bulk_modulus_GPa": 99.2}, "structure": {"cell": {"a": 3.7, "b": 4.05, "c": 13.061}, "sites": [["Ba", "2a", 0, 0, 0], ["Sr", "2a", 0, 0, 0.2926], ["Pd", "2a", 0, 0, 0.6457], ["O", "2a", 0, 0, 0.486], ["O", "2a", 0, 0, 0.8016], ["O", "2b", 0, 0.5, 0.6596]], "relaxed_in": "r²SCAN", "starting_structure": "a calculated one, made by putting other elements into a structure from the Materials Project or the Crystallography Open Database and relaxing it with the learned potential PET-OMat"}, "ground_state": {"method": "r²SCAN", "program": "dft", "energy_above_hull_meV_per_atom": 15, "band_gap_eV": 0.63, "magnetic_order": "none"}, "notes_on_the_results": {"notes": ["With 2% less and more volume (steps of 0.02 in ln V), and the shape and atoms relaxed, the pressure changes by +2.07 and −1.90 GPa, which is a bulk modulus of 99.2 GPa. Each 1% of volume changes a by 0.51%, b by 0.23% and c by 0.26%.", "The r²SCAN gap changes by +12 meV when squeezed and by −12 meV when stretched, so dE/d ln V is −0.60 eV and dE/dP is 6.1 meV per GPa.", "The least direct gap changes by +37 meV when squeezed and by −36 meV when stretched, so its dE/d ln V is −1.83 eV and its dE/dP is 18.4 meV per GPa.", "A slope of under 1 eV in the volume is within the method's error, so even its sign is unsure.", "The remaining notes are on the crystal's structure and ground state.", "In our tests on compounds of Rh, Ir, Pd, Pt or Au with oxygen or a halogen, so narrow a gap in r²SCAN was typically 45 to 65% narrower than HSE06's, which may itself be too wide."]}, "run_times": {"this_property": ["r²SCAN relaxation in a fixed cell, 6 runs (6 atoms, 392 k-points): from 20 s (3 steps) to 56 s (4 steps) on 4 vCPUs (Intel Xeon), summing to 3.8 min.", "r²SCAN single point with band energies, 3 runs (6 atoms, 240 k-points, bands at 63 k-points): 14 to 15 s each on 4 vCPUs (Intel Xeon), summing to 43 s.", "Together these used 18 vCPU-minutes."]}}